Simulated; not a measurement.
{"formula": "Ti2MoAl3", "space_group": "Cmmm", "property": "optical response and colour of a metal", "method": {"name": "r²SCAN", "program": "dft", "known_error": "In our tests on 21 metals, its reflectance near 633 nm missed the measured one by 4 percentage points in the median, but by 19 to 28 in copper, TiN and AuAl₂, and in an earlier test by 38 in VN."}, "notes": ["The spectrum is that of independent particles, without local fields or spin–orbit coupling. The free electrons' damping isn't calculated, but taken as 0.1 eV. The transitions between bands are smeared by 0.1 eV, and their lifetimes, which would smooth peaks and dips, are left out.", "A reflectance is a flat surface's at normal incidence, and the colour is that of its mirror reflection in daylight. They and ε are means over polarisations. The film is free-standing and has that mean ε, and the sunlight is AM1.5G. The sphere is far smaller than the wavelength, and a value for a range is a mean over photon energy.", "These are the figures of the magnetic order that is given, and can change much with that order. The plasma energy and colour can be far off if the moments are false.", "The lowest plasmon is taken as the first energy at which ε₁ rises through zero with an ε₂ under 2, or under 5 if that zero is sharp. The strongest peak of energy loss can lie far higher. Over 8 eV ε₁ often grazes zero, so the plasmon can be many eV wide, and another zero could have counted. Its energy hasn't been tested against measurement."], "caution": "The crystal's structure or ground state is in some doubt; see the notes after the results.", "values": {"unscreened_plasma_energy_of_free_electrons_eV": 4.51, "least_unscreened_plasma_energy_over_polarisations_eV": 3.81, "polarisation_of_plasmon_and_onset": "along c", "lowest_plasmon_eV": 16.89, "interband_onset_eV": null, "reflectance_percent": {"450 nm": 51, "550 nm": 53, "633 nm": 55, "650 nm": 55}, "permittivity_at_633_nm": {"ε1": 0.08, "ε2": 21}, "interband_ε2": {"0.5 eV": 57, "0.75 eV": 44, "1 eV": 36, "1.25 eV": 28, "1.5 eV": 24, "2 eV": 20, "3 eV": 16, "5 eV": 8.8}, "colour_CIELAB": {"L*": 78, "a*": 1, "b*": 2, "C*": 2}, "sunlight_absorbed_by_an_opaque_piece_percent": 41, "daylight_through_a_10_nm_film_percent": 23, "width_of_hyperbolic_range_eV": 0.0, "absorption_of_a_small_sphere_in_water_um2_per_um3": {"400 to 700 nm": 14, "700 to 1350 nm": 5.2}, "mean_interband_ε2_from_800_to_2500_nm": 36}, "structure": {"cell": {"a": 4.051, "b": 11.006, "c": 4.201}, "sites": [["Ti", "4i", 0, 0.3384, 0], ["Mo", "2a", 0, 0, 0], ["Al", "2c", 0.5, 0, 0.5], ["Al", "4j", 0, 0.1645, 0.5]], "relaxed_in": "r²SCAN", "starting_structure": "a calculated one from the Alexandria database"}, "ground_state": {"method": "r²SCAN", "program": "dft", "energy_above_hull_meV_per_atom": 35, "magnetic_order": "ferrimagnetic", "kind_of_order_is_decided_in_this_method": false}, "notes_on_the_results": {"notes": ["The free electrons' plasma energy is 4.51 eV (4.8 along a, 3.8 along b and 4.9 along c). The plasmon is given for light polarised along c, where the crystal conducts best. With the transitions between bands, the lowest plasmon lies at 16.89 eV, where that polarisation's ε₁ rises through zero and ε₂, with the free electrons' part, is 0.34.", "Up to 8 eV, the mean ε₂ of the transitions between bands has a local peak of 12 at 6.3 eV. For light polarised along c, the ε₂ of the transitions between bands is already over 1 at 0.3 eV, the lowest energy that is looked at, so no onset is given. A clear window, in which it stays under 1 just above the plasmon, is looked for only where the plasmon lies under 5 eV.", "At 633 nm, by axis, ε is −4.0 + 21i along a, 5.4 + 22i along b and −1.2 + 20i along c. Depending on the polarisation, it reflects 58% along a, 52% along b and 54% along c, a contrast of 6 points.", "The absorption of a small sphere of it in water has no strong, clear peak between 0.5 and 5 eV, but rises to 55 μm² per μm³ by 5 eV. The sphere's plasmon needs ε₁ near −3.5 and a small ε₂.", "From 1.32 eV to 3.21 eV, ε₁ is negative for one polarisation and positive for another, and that is the widest of several such stretches. But to count as hyperbolic it has to be larger in size than ε₂ in both, and no such range is 0.05 eV wide. Within that stretch it comes nearest at 1.84 eV, where ε is −4.8 + 22i along a, 5.8 + 21i along b and −2.1 + 21i along c.", "The remaining notes are on the crystal's structure and ground state.", "DFT often gives a metal weak moments that the real one lacks, so this one's may not be real."]}, "run_times": {"this_property": ["r²SCAN single point with independent-particle optics (6 atoms, 900 k-points, 450-point k-mesh for the optics, 69 bands, k·p interpolation between the k-points, spin-polarised): 99 s on 4 vCPUs (AMD EPYC)."]}}